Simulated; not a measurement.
{"formula": "KAcCuO3", "space_group": "C2/m", "property": "refractive index and optical absorption", "method": {"name": "r²SCAN by independent particles, moved to HSE06's gap, without excitons, local fields, phonons or spin–orbit coupling", "program": "dft", "known_error": "We have no test on magnets, and in our tests on 54 other crystals with direct gaps over 1.2 eV, it missed the refractive index measured below the gap by 3% on average."}, "notes": ["The onsets share the error of HSE06's gap. In our tests on nine magnetic oxides of copper, HSE06's gap was always wider than the measured one, by 1.4 eV on average.", "The remaining notes are on the crystal's structure and ground state.", "r²SCAN binds monovalent Cu in oxides too weakly against divalent Cu and the metal, by about 0.1 eV for each Cu atom in our test against measurement. So it makes Cu₂O unstable against CuO and Cu, though the real one is stable.", "r²SCAN can choose the wrong magnetic order, or give one to a crystal that really has none."], "caution": "Some of these results are doubtful; see the notes after them.", "values": {"refractive_index_at_long_wavelengths": 2.1, "electronic_permittivity": 4.48, "refractive_index_at_589_nm": 2.24, "refractive_index_at_589_nm_by_polarisation": {"at 5° from c": 1.85, "nearly perpendicular to the bc plane": 2.02, "along b": 2.84}, "birefringence_at_long_wavelengths": 0.666, "birefringence_at_589_nm": 0.983, "abbe_number": 8.1, "onset_of_direct_absorption_at_1_per_μm_eV": 3.3, "onset_above_band_gap_eV": 0.14, "onset_of_direct_absorption_at_10_per_μm_eV": 3.3, "direct_absorption_at_589_nm_per_μm": 0, "efficiency_of_an_ideal_solar_cell_0.5_μm_thick_by_direct_absorption_percent": 2.1}, "structure": {"cell": {"a": 13.58, "b": 4.036, "c": 7.462, "beta": 107.03}, "sites": [["K", "4i", 0.1374, 0, 0.0659], ["Cu", "4i", 0.4932, 0, 0.7235], ["Ac", "4i", 0.1512, 0, 0.5918], ["O", "4i", 0.007, 0, 0.289], ["O", "4i", 0.3439, 0, 0.6372], ["O", "4i", 0.3589, 0, 0.208]], "relaxed_in": "r²SCAN", "starting_structure": "a calculated one from the Alexandria database"}, "ground_state": {"method": "r²SCAN", "program": "dft", "energy_above_hull_meV_per_atom": 9, "magnetic_order": "antiferromagnetic"}, "notes_on_the_results": {"notes": ["Every transition is moved up by 2.16 eV, which makes the least direct gap 3.30 eV, as in HSE06. The band gap in HSE06 is 3.16 eV, and without phonons nothing is absorbed between the two.", "The transition across r²SCAN's least direct gap is allowed: its Kane energy 2|p|²/m is 1.15 eV, as a mean over polarisations. That is summed over the 2 transitions within about 0.03 eV of the lowest. Another strong transition lies only 0.04 eV higher, and isn't counted.", "Some polarisation reaches 1 per μm at 3.30 eV, and at 4.54 eV all of them do, a spread of 1.23 eV. The first polarisation lies along b and the last at 3° from c, 89° apart.", "Up to 10 eV, the mean ε₂, smoothed by 0.1 eV, has peaks of 13 at 3.4 eV, 1.4 at 4.7 eV, 4.0 at 6.3 eV and 2.6 at 8.9 eV.", "The mean indices, the absorption, its onsets and the efficiency are from n and k averaged over the three principal polarisations, whose permittivities are the eigenvalues of the complex tensor. The electronic permittivity is the mean of those eigenvalues in the static limit, and so needn't be the mean index squared.", "Sunlight (AM1.5G) offers 1.2 mA/cm² above the band gap of 3.16 eV, of which a film 500 nm thick on a mirror, with no reflection at its front, absorbs 0.8 by direct transitions. With only the radiative loss of a perfect absorber with that gap, a film's efficiency would be 2.1%. That is as uncertain as the absorption near the edge.", "The shift exceeds the gap that it corrects, so the strength of the absorption near the edge is uncertain. Where that absorption is strong, the index is uncertain too, even at long wavelengths. In a magnet one shift for all transitions is crude, and those within an ion's own shell, which colour many such crystals, are missing.", "The remaining notes are on the crystal's structure and ground state.", "Without a U, the gap in r²SCAN of a compound with moments on an open d shell can be several times too narrow."]}, "run_times": {"this_property": ["HSE06 single point with band energies (24 atoms, 12 k-points, bands at 3 k-points, spin-polarised): 56 s on 32 vCPUs (Intel Xeon).", "r²SCAN single point with independent-particle optics, 2 runs (24 atoms, 120 k-points, spin-polarised): 2.2 min (1 k-point for the optics, 80 empty bands) and 2.6 h (128 empty bands, k·p interpolation between the k-points) on 16 vCPUs (Intel Xeon).", "Together these used 43 vCPU-hours."]}}